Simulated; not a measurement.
{"formula": "Cu2As", "space_group": "P4/nmm", "property": "optical response and colour of a metal", "method": {"name": "r²SCAN", "program": "dft", "known_error": "In our tests on 21 metals, its reflectance near 633 nm missed the measured one by 4 percentage points in the median, but by 19 to 28 in copper, TiN and AuAl₂, and in an earlier test by 38 in VN."}, "notes": ["The spectrum is that of independent particles, without local fields or spin–orbit coupling. The free electrons' damping isn't calculated, but taken as 0.1 eV. The transitions between bands are smeared by 0.1 eV, and their lifetimes, which would smooth peaks and dips, are left out.", "A reflectance is a flat surface's at normal incidence, and the colour is that of its mirror reflection in daylight. They and ε are means over polarisations. The film is free-standing and has that mean ε, and the sunlight is AM1.5G. The sphere is far smaller than the wavelength, and a value for a range is a mean over photon energy. The dip is the lowest clear local minimum from 390 to 750 nm, and its place is only rough.", "r²SCAN puts the filled d bands of Cu too high, so any transitions from them begin too low, in a true metal by some tenths of an eV.", "The lowest plasmon is taken as the first energy at which ε₁ rises through zero with an ε₂ under 2, or under 5 if that zero is sharp. The strongest peak of energy loss can lie far higher."], "structure": {"origin_choice": 2, "cell": {"a": 3.785, "c": 5.855}, "sites": [["Cu", "2a", 0.75, 0.25, 0], ["Cu", "2c", 0.25, 0.25, 0.3007], ["As", "2c", 0.25, 0.25, 0.7145]], "relaxed_in": "r²SCAN", "starting_structure": "a measured one from the Crystallography Open Database"}, "values": {"unscreened_plasma_energy_of_free_electrons_eV": 6.31, "least_unscreened_plasma_energy_over_polarisations_eV": 5.36, "polarisation_of_plasmon_and_onset": "across c", "lowest_plasmon_eV": 2.09, "interband_onset_eV": null, "width_of_clear_window_above_plasmon_eV": 0.0, "reflectance_percent": {"450 nm": 54, "550 nm": 27, "633 nm": 50, "650 nm": 55}, "permittivity_at_633_nm": {"ε1": -0.98, "ε2": 6.3}, "dip_in_reflectance": {"wavelength_nm": 570, "reflectance_percent": 24}, "interband_ε2": {"0.5 eV": 44, "0.75 eV": 26, "1 eV": 19, "1.25 eV": 16, "1.5 eV": 11, "2 eV": 5.7, "3 eV": 19, "5 eV": 8.8}, "plasmonic_quality_−ε1/ε2_at_633_nm": 0.16, "colour_CIELAB": {"L*": 64, "a*": 18, "b*": -22, "C*": 29}, "sunlight_absorbed_by_an_opaque_piece_percent": 38, "daylight_through_a_10_nm_film_percent": 48, "width_of_hyperbolic_range_eV": 0.0, "absorption_of_a_small_sphere_in_water_um2_per_um3": {"400 to 700 nm": 16, "700 to 1350 nm": 6.3}, "mean_interband_ε2_from_800_to_2500_nm": 21}, "ground_state": {"method": "r²SCAN", "program": "dft", "energy_above_hull_meV_per_atom": 16, "magnetic_order": "none"}, "notes_on_the_results": {"notes": ["The free electrons' plasma energy is 6.31 eV (6.7 across c and 5.4 along c). The plasmon is given for light polarised across c, where the crystal conducts best. With the transitions between bands, the lowest plasmon lies at 2.09 eV, where that polarisation's ε₁ rises through zero and ε₂, with the free electrons' part, is 3.4. With such a loss a zero counts only if its width is under a fifth of its energy, and this one's width is 0.22 eV, which depends on the assumed damping. By axis, the lowest plasmons are: 2.09 eV across c and none under 8 eV (a zero at 1.65 eV is too damped) along c.", "Up to 8 eV, the mean ε₂ of the transitions between bands has a local peak of 25 at 2.8 eV. For light polarised across c, the ε₂ of the transitions between bands is already over 1 at 0.3 eV, the lowest energy that is looked at, so no onset is given. It is over 1 at the plasmon, so no clear window, in which it would stay under 1, opens there.", "At 633 nm, by axis, ε is −3.9 + 4.1i across c and 4.9 + 11i along c. Depending on the polarisation, it reflects 56% across c and 38% along c, a contrast of 19 points by the unrounded values.", "Between 0.5 and 5 eV, a small sphere of it in water absorbs with its most prominent peak at 1.99 eV, where its cross-section for each volume is 40 μm² per μm³ and ε is −3.0 + 3.9i for the polarisation that absorbs most. By 5 eV that cross-section has risen further, to 59. The sphere's plasmon needs ε₁ near −3.5 and a small ε₂.", "From 4.27 eV to 5.04 eV, ε₁ is negative for one polarisation and positive for another, and that is the widest of several such stretches. But to count as hyperbolic it has to be larger in size than ε₂ in both, and no such range is 0.05 eV wide. Within that stretch it comes nearest at 4.64 eV, where ε is −2.2 + 8.3i across c and 1.8 + 9.0i along c."]}, "run_times": {"this_property": ["r²SCAN single point with independent-particle optics (6 atoms, 640 k-points, 27 empty bands): 9.8 min on 4 vCPUs (AMD EPYC)."]}}